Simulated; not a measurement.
{"formula": "AgBiS2", "space_group": "R-3m", "property": "large polarons", "method": {"name": "r²SCAN, by Fröhlich's model and Feynman's solution of it, from the band masses, the Born charges and the vibrations at Γ", "program": "dft", "known_error": "In our tests on six simple semiconductors and halides, the electrons' coupling lay within 20% of the value that follows from measurements in five (listed by Devreese, arXiv:cond-mat/0004497) and was half of it in CuCl (whose measured phonon we took from memory), and holes, edges of d or f bands and compounds of Pb, Bi or Po weren't tested."}, "notes": ["Spin–orbit coupling is left out. Where the edge is made of the p, d or f levels of Bi, it can change a mass severalfold, and the other values change with the mass.", "Masses are in electron masses, at the polar phonons' energy from each band edge, and α is the Fröhlich coupling. The model leaves out short-range forces, which can trap a carrier whatever its α.", "Here k is in the reciprocal vectors of the cell that is given.", "The remaining notes are on the crystal's structure and ground state.", "A measured crystal that otherwise matches it is reported with a distortion to a lower symmetry, which the calculated one lacks.", "r²SCAN puts Cu's and Ag's filled d levels too high, so such a compound's gap is typically 0.6 to 1.1 eV too narrow, and can close.", "With spin–orbit coupling a gap in r²SCAN is usually too narrow, so it needn't be nearer the real one than the gap without."], "caution": "Some of these results are doubtful; see the notes after them.", "structure": {"cell": {"a": 4.027, "c": 19.01}, "sites": [["Ag", "3a", 0, 0, 0], ["Bi", "3b", 0, 0, 0.5], ["S", "6c", 0, 0, 0.2525]], "relaxed_in": "r²SCAN", "starting_structure": "a calculated one from the Materials Project"}, "values": {"electron_frohlich_coupling": 0.749, "electron_polaron_binding_meV": 19, "electron_polaron_mass_m_e": 0.32, "hole_frohlich_coupling": 0.801, "hole_polaron_binding_meV": 21, "hole_polaron_mass_m_e": 0.36, "mean_longitudinal_polar_phonon_meV": 26}, "ground_state": {"method": "r²SCAN", "program": "dft", "energy_above_hull_meV_per_atom": 10, "magnetic_order": "none"}, "notes_on_the_results": {"notes": ["ε∞ is 14.64 and ε₀ is 88.3, and 1/ε∞ − 1/ε₀, as a mean over directions, is 0.0561. The longitudinal polar modes that screen most lie between 18 and 29 meV.", "Electrons, at the zone-boundary point k = (0, 0, 1.5): the conductivity mass is 0.27, and α uses ⟨√m⟩² = 0.32. Summed over the polar modes, α is 0.75, and with a mean phonon of 25 meV the length √(ħ/2mω) is 21.7 Å. The polaron is bound by 19.0 meV, and its mass is 0.32. With the band's anisotropy, the coupling is taken to add to the polaron's mass as α = 0.90 would in a round band. By direction and band, the masses run from about 0.19 to 1.6 or more, so one mass stands for them only roughly.", "Holes, at a point near k = (0.22, 0.22, 0): the conductivity mass is 0.30, and α uses ⟨√m⟩² = 0.38. Summed over the polar modes, α is 0.80, and with a mean phonon of 26 meV the length √(ħ/2mω) is 19.7 Å. The polaron is bound by 20.8 meV, and its mass is 0.36. With the band's anisotropy, the coupling is taken to add to the polaron's mass as α = 1.02 would in a round band. By direction and band, the masses run from about 0.14 to 1.1 or more, so one mass stands for them only roughly. Another valley at a point near k = (0.16, 0, 1.05), 0.13 eV further from the gap, is left out.", "With so narrow a calculated gap, ε∞ and a light band's mass can be far off, and the polarons' values with them.", "Spin–orbit coupling more than halves the gap in r²SCAN, so these values, which leave it out, may be far off.", "The remaining notes are on the crystal's structure and ground state.", "The crystal lies 10 meV per atom above another structure of this formula, one from our own calculations in space group P3_121."]}, "run_times": {"this_property": ["r²SCAN DFPT Γ-point phonons, permittivity and Born charges with their ground state (4 atoms, 196 k-points, 12×12×12 k-mesh for the density and further k-points of its own for the field's response): 50 s on 4 vCPUs (AMD EPYC).", "r²SCAN DFPT Γ-point phonons with their ground state (4 atoms, 864 k-points): 15 s on 16 vCPUs (AMD EPYC).", "r²SCAN single point with band energies, 9 runs (4 atoms, 256 k-points): from 3 s (bands at 56 k-points) to 5 s (bands at 197 k-points) on 4 vCPUs (AMD EPYC), summing to 29 s.", "Together these used 9.3 vCPU-minutes."]}}